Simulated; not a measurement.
{"material": "amorphous Si₇₅Al₂₅ oxide", "family": "silicate glasses and oxynitrides", "design": {"base": "Si", "second": "Al", "second_percent": 25, "third": null, "third_percent": 0, "fourth": null, "fourth_percent": 0, "nitrogen": 0}, "nominal_atomic_percent": {"Al": 8.7, "O": 65.22, "Si": 26.09}, "method": "One cell of this glass, which learned potentials quenched from the melt and DFT then relaxed. One cell's values scatter about the glass's. Springs kept the hot anions from pairing. So fast a quench leaves more disorder than a real glass has, and the composition may really crystallise or unmix. VASP then calculated the cells in r²SCAN+rVV10 at one k-point, without spin. A learned potential proposes how the ions follow a strain or a field, and directions in which it slides are pinned. That can leave one cell's modulus a fifth too high. The moduli are Voigt's averages, an upper bound. Neighbours are counted within 1.32 times the cation's usual distance to its three nearest anions, and their means are over the cations. The mean bond length averages each kind of bond's median. The formation energy is from the elements' crystals and molecules, with no correction. The electrons' responses are plain r²SCAN's. The spectrum is of independent electrons on a finer mesh, with the empty bands raised by HSE06's shift. Tauc's line is fitted where α is 30,000 to 200,000 per cm, and no gap is given where it ends well below the cells' lowest transitions. The index is at 633 nm, from ε∞ in a finite field, with that spectrum's dispersion.", "check_against_measurements": {"summary": "Against measurements on dense films and bulk glasses of oxides and oxynitrides, this method's mean error, and its root-mean-square error in a change, were: density 1% low and 5% (45 cases); Young's modulus 18% low and 21% (29 cases); index 1% high and 3% (34 cases); dielectric constant κ 3% low and 37% (76 cases); Tauc gap 13% low and 23% (31 cases, and 1 with no value). Over amorphous materials of all sorts, they were 1% high and 2% for 50 bond lengths, and 1% high and 13% for 53 coordination numbers. No formation energy or thermal conductivity was compared.", "properties": {"density": {"bar": "met", "least_change_taken_as_resolved": "12%"}, "Young's modulus": {"bar": "missed, with an error in a change of 21% (23% among films), against a bar of 11% and 64% for predicting no change", "least_change_taken_as_resolved": "26%"}, "refractive index": {"bar": "missed, with an error in a change of 4.1% among films, against a bar of 3.5% and 19% for predicting no change", "least_change_taken_as_resolved": "7%"}, "dielectric constant κ": {"bar": "missed, with an error in a change of 37% (45% among films), against a bar of 15% and 90% for predicting no change", "least_change_taken_as_resolved": "57%"}, "Tauc gap": {"bar": "missed, with an error in a change of 23%, against a bar of 9% and 39% for predicting no change", "least_change_taken_as_resolved": "26%"}, "mean bond length": {"bar": "missed, with an error in a change of 2.7% among films, against a bar of 2% and 22% for predicting no change", "least_change_taken_as_resolved": "4%"}, "mean coordination number": {"bar": "missed, with an error in a change of 13% (15% among films), against a bar of 10% and 69% for predicting no change", "least_change_taken_as_resolved": "17%"}}}, "atoms_in_the_cell": {"Al": 10, "O": 67, "Si": 26}, "density_g_per_cm3": 2.331, "youngs_modulus_gpa": 70.377, "mean_coordination": 4.028, "mean_bond_length_angstrom": 1.655, "formation_energy_ev_per_atom": -2.994, "bulk_modulus_gpa": 34.032, "shear_modulus_gpa": 30.457, "failures": [], "structure_from_the_learned_potential": {"cubic_cell_side_angstrom": 11.431, "positions_angstrom": {"Al": [[10.861, 10.069, 0.923], [9.373, 6.799, 3.963], [7.621, 4.662, 3.657], [6.796, 0.359, 6.08], [3.958, 0.398, 9.97], [7.83, 2.775, 1.05], [2.036, 10.143, 9.01], [0.412, 2.618, 5.976], [2.111, 9.925, 4.683], [6.645, 1.849, 8.928]], "O": [[10.296, 7.851, 9.4], [10.73, 5.501, 6.983], [6.56, 1.741, 0.499], [3.171, 0.021, 8.35], [1.344, 2.762, 4.584], [7.542, 0.932, 7.623], [7.663, 0.671, 9.955], [0.136, 8.513, 1.191], [10.332, 4.38, 1.558], [2.342, 5.695, 0.135], [7.609, 10.379, 5.578], [7.342, 9.437, 3.119], [0.974, 1.947, 9.101], [8.685, 5.621, 9.406], [8.212, 4.515, 7.146], [1.515, 6.843, 6.606], [0.081, 2.182, 2.434], [6.03, 5.042, 4.089], [1.609, 4.245, 2.299], [3.256, 8.748, 5.727], [6.235, 5.679, 8.494], [1.562, 4.148, 6.708], [3.629, 4.126, 4.772], [7.424, 10.581, 0.777], [7.869, 4.444, 0.59], [2.324, 8.627, 8.305], [8.125, 8.221, 10.252], [2.699, 1.327, 11.032], [6.858, 1.772, 5.078], [3.784, 6.039, 9.393], [2.645, 3.683, 10.024], [0.774, 11.232, 0.807], [9.689, 10.36, 2.172], [5.123, 0.179, 6.541], [9.575, 6.502, 0.234], [0.484, 1.113, 6.77], [9.973, 1.114, 8.612], [5.199, 1.17, 3.107], [4.692, 7.171, 7.104], [10.227, 3.163, 6.025], [4.12, 4.602, 7.28], [8.455, 5.914, 2.612], [7.367, 3.051, 2.85], [3.336, 2.201, 6.653], [10.926, 7.218, 3.469], [4.902, 1.607, 8.786], [3.437, 11.161, 1.614], [5.367, 11.2, 10.675], [2.777, 1.96, 2.59], [5.854, 8.536, 5.106], [8.837, 10.106, 8.504], [9.01, 5.157, 4.822], [9.999, 10.178, 10.831], [1.377, 9.173, 3.371], [1.082, 9.596, 6.105], [2.799, 10.4, 10.6], [0.479, 10.796, 8.829], [7.778, 0.583, 2.897], [7.194, 3.391, 9.263], [1.844, 6.856, 2.386], [0.469, 2.914, 0.002], [9.408, 2.082, 0.781], [4.07, 6.665, 4.558], [3.1, 11.281, 4.243], [8.403, 7.857, 4.892], [3.951, 5.27, 2.351], [1.223, 5.583, 8.962]], "Si": [[7.357, 9.055, 4.705], [7.57, 4.793, 8.605], [4.574, 7.76, 5.602], [2.43, 5.527, 1.765], [8.649, 0.245, 8.661], [3.182, 3.771, 6.273], [1.47, 2.801, 3.005], [6.723, 0.263, 11.332], [1.633, 2.501, 10.436], [0.658, 7.959, 2.601], [2.298, 11.271, 0.484], [8.128, 10.562, 2.258], [1.931, 8.417, 6.775], [9.384, 9.202, 9.76], [10.755, 2.843, 1.172], [2.479, 5.307, 10.011], [3.653, 0.654, 2.97], [0.12, 0.819, 8.295], [6.718, 1.619, 3.502], [4.711, 5.889, 8.076], [4.461, 5.251, 3.895], [9.069, 5.321, 1.178], [9.149, 6.939, 10.176], [4.108, 1.004, 7.404], [9.56, 4.574, 6.279], [0.871, 5.576, 7.373]]}}, "structure_relaxed_by_dft": {"cubic_cell_side_angstrom": 11.386, "positions_angstrom": {"Al": [[10.826, 10.037, 0.914], [9.318, 6.761, 3.965], [7.591, 4.633, 3.639], [6.805, 0.383, 6.063], [3.96, 0.359, 9.933], [7.752, 2.789, 0.997], [2.039, 10.071, 8.986], [0.412, 2.575, 5.943], [2.046, 9.912, 4.691], [6.625, 1.832, 8.928]], "O": [[10.313, 7.829, 9.354], [10.667, 5.447, 6.968], [6.509, 1.713, 0.465], [3.175, 11.362, 8.311], [1.336, 2.744, 4.553], [7.539, 0.965, 7.6], [7.663, 0.638, 9.918], [0.13, 8.468, 1.166], [10.27, 4.386, 1.491], [2.301, 5.717, 0.147], [7.605, 10.349, 5.563], [7.359, 9.364, 3.119], [1.055, 1.949, 9.032], [8.689, 5.596, 9.345], [8.159, 4.45, 7.115], [1.506, 6.78, 6.567], [0.026, 2.194, 2.417], [6.008, 5.018, 4.088], [1.578, 4.245, 2.283], [3.205, 8.725, 5.696], [6.219, 5.655, 8.466], [1.543, 4.101, 6.685], [3.613, 4.091, 4.75], [7.413, 10.514, 0.791], [7.791, 4.462, 0.562], [2.301, 8.556, 8.274], [8.104, 8.22, 10.114], [2.716, 1.302, 10.997], [6.847, 1.803, 5.065], [3.769, 6.042, 9.37], [2.68, 3.682, 10.037], [0.777, 11.196, 0.81], [9.686, 10.349, 2.182], [5.137, 0.174, 6.513], [9.488, 6.539, 0.233], [0.507, 1.067, 6.73], [9.979, 1.164, 8.607], [5.154, 1.19, 3.12], [4.678, 7.176, 7.087], [10.178, 3.104, 5.987], [4.093, 4.605, 7.254], [8.408, 5.897, 2.606], [7.322, 3.041, 2.805], [3.327, 2.182, 6.639], [10.859, 7.205, 3.459], [4.886, 1.585, 8.763], [3.439, 11.09, 1.636], [5.373, 11.097, 10.605], [2.727, 1.943, 2.529], [5.809, 8.542, 5.075], [8.891, 10.101, 8.403], [8.974, 5.108, 4.795], [9.954, 10.152, 10.785], [1.331, 9.187, 3.352], [1.011, 9.53, 6.093], [2.801, 10.331, 10.574], [0.492, 10.753, 8.833], [7.725, 0.566, 2.905], [7.184, 3.371, 9.274], [1.839, 6.849, 2.428], [0.462, 2.88, 11.363], [9.327, 2.092, 0.728], [4.045, 6.637, 4.559], [3.039, 11.274, 4.263], [8.353, 7.794, 4.93], [3.934, 5.254, 2.342], [1.21, 5.532, 8.938]], "Si": [[7.335, 9.014, 4.712], [7.548, 4.762, 8.581], [4.54, 7.755, 5.585], [2.412, 5.528, 1.77], [8.663, 0.277, 8.619], [3.166, 3.75, 6.256], [1.431, 2.794, 2.975], [6.715, 0.222, 11.28], [1.665, 2.487, 10.401], [0.641, 7.946, 2.596], [2.305, 11.208, 0.498], [8.12, 10.513, 2.268], [1.888, 8.361, 6.748], [9.393, 9.188, 9.67], [10.683, 2.839, 1.128], [2.472, 5.301, 9.99], [3.613, 0.66, 2.976], [0.162, 0.819, 8.268], [6.682, 1.626, 3.491], [4.694, 5.888, 8.053], [4.44, 5.229, 3.889], [8.997, 5.332, 1.153], [9.127, 6.933, 10.1], [4.1, 0.977, 7.374], [9.51, 4.513, 6.254], [0.855, 5.524, 7.35]]}}, "run_times": ["melt and quench on the learned potential PET-MAD-S 1.6, 6 runs (98 to 103 atoms): 2,923 to 7,748 s each on 4 vCPUs (AMD EPYC, Intel Xeon).", "r²SCAN+rVV10 relaxation in VASP, 6 runs (98 to 103 atoms): 267 to 566 s each on 16 vCPUs (AMD EPYC, Intel Xeon).", "r²SCAN response to a field in VASP, 4 runs (98 to 103 atoms): 607 to 1,367 s each on 16 vCPUs (AMD EPYC, Intel Xeon).", "r²SCAN+rVV10 force constants in VASP, 4 runs (98 to 103 atoms): 367 to 685 s each on 16 vCPUs (AMD EPYC, Intel Xeon).", "r²SCAN+rVV10 elastic constants in VASP, 6 runs (98 to 103 atoms): 720 to 967 s each on 16 vCPUs (AMD EPYC, Intel Xeon).", "HSE06 levels in VASP, 4 runs (98 to 103 atoms): 103 to 163 s each on 16 vCPUs (AMD EPYC, Intel Xeon).", "r²SCAN optical spectrum in VASP, 4 runs (98 to 103 atoms): 388 to 460 s each on 16 vCPUs (Intel Xeon).", "r²SCAN response to a field in VASP (again, by damped steps, as the Born charges had missed their sum rule), 3 runs (98 to 103 atoms): 892 to 2,773 s each on 16 vCPUs (AMD EPYC, Intel Xeon)."]}